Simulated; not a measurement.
{"formula": "La2MgRh2", "space_group": "P4/mbm", "property": "relaxed structure and formation energy", "method": {"name": "r²SCAN", "program": "dft", "known_error": "On alloys and other crystals with few anions or none in our tests, it missed measured formation enthalpies by 0.05 eV per atom and volumes by 1.5% on average. Its competing phases and elements may have used any of our builds. Put on one zero, their energies agreed within 0.13 meV per atom in nine of ten, but about one magnetic run in fifty ended in another state."}, "notes": ["A learned potential took the relaxation's first steps, and DFT finished it. No distortion of lower symmetry was looked for, except any that an order of spins or orbitals brings, so the crystal may be unstable against one.", "The hull is built from a list of measured and predicted phases of these elements, in the same method. Most of those were relaxed by a learned potential and then loosely by DFT, which in a few left the potential's cell as it was.", "In our tests the cohesive energies of 22 transition metals missed by 0.4 eV per atom on average, and a compound carries its elements' errors in proportion.", "The states at the Fermi level are averaged over about 0.1 eV.", "The formation energy is relative to double hcp La, hcp Mg and fcc Rh.", "Our list of phases has no other structure of this formula, so none was compared."], "structure": {"cell": {"a": 7.787, "c": 3.885}, "sites": [["La", "4g", 0.1608, 0.6608, 0], ["Mg", "2b", 0, 0, 0.5], ["Rh", "4h", 0.3518, 0.8518, 0.5]], "relaxed_in": "r²SCAN", "before_relaxation": {"source": "a calculated one from the Alexandria database", "space_group": "P4/mbm", "cell": {"a": 7.777, "c": 3.923}, "sites": [["La", "4g", 0.162, 0.662, 0], ["Mg", "2b", 0, 0, 0.5], ["Rh", "4h", 0.3558, 0.8558, 0.5]]}}, "values": {"formation_energy_eV_per_atom": -0.628, "energy_above_hull_meV_per_atom": 69, "cohesive_energy_eV_per_atom": 4.72, "band_gap_eV": 0.0, "states_at_fermi_level_per_eV_per_atom": 0.29, "unenhanced_sommerfeld_coefficient_mJ_per_K2_per_mol_of_atoms": 0.68, "density_g_per_cm3": 7.16, "volume_Å3_per_atom": 23.56, "magnetic_order": "none", "dimensions_of_bonding": 3, "is_polar": false, "nearest_neighbours_Å": {"La–Rh": 2.86, "Mg–Rh": 2.97}, "neighbours": {"La": "6 Rh (2 at 2.86 and 4 at 3.09 Å), 4 Mg at 3.51 Å and 1 La at 3.54 Å", "Mg": "4 Rh at 2.97 Å and 8 La at 3.51 Å", "Rh": "6 La (2 at 2.86 and 4 at 3.09 Å), 2 Mg at 2.97 Å and 1 Rh at 3.26 Å"}, "shortest_distances_of_other_pairs_Å": {"Mg–Mg": 3.88}, "lowest_mixture_of_other_formulas": [{"formula": "LaMgRh", "space_group": "Pnma", "share_of_atoms": 0.6, "formation_energy_eV_per_atom": -0.62, "structure_is_from": "the Materials Project"}, {"formula": "LaRh", "space_group": "P6_3/mmc", "share_of_atoms": 0.4, "formation_energy_eV_per_atom": -0.812, "structure_is_from": "Alexandria"}], "energy_above_that_mixture_meV_per_atom": 69}, "notes_on_the_results": {"notes": ["No lower state came from starting with parallel spins.", "Its electrons could fill whole bands, but these overlap the next by at least 0.73 eV."]}, "run_times": {"relaxation_and_ground_state": ["The learned potential PET-MAD, first guess at the structure, which DFT may not use (10 atoms): 11 s on 4 vCPUs (Intel Xeon).", "r²SCAN single point, 5 runs (10 atoms): from 9 s (160 k-points, light settings) to 39 s (160 k-points, spin-polarised, light settings) on 4 vCPUs, summing to 1.7 min.", "r²SCAN relaxation (10 atoms, 160 k-points, 6 steps): 40 s on 4 vCPUs (Intel Xeon).", "r²SCAN single point with band energies (10 atoms, 180 k-points, bands at 118 k-points): 8 s on 16 vCPUs (AMD EPYC).", "Together these used 12 vCPU-minutes."]}}